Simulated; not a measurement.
{"formula": "Sr3GeN", "space_group": "Pm-3m", "property": "electric field gradients and quadrupole couplings", "method": {"name": "r²SCAN+rVV10", "program": "dft", "known_error": "In our tests on 74 crystals, none a known magnet or with a U, 83 quadrupole couplings lay typically 10% from the measured ones, but small ones can be far off, and in four salts with nearly degenerate d orbitals Fe's Mössbauer splittings were mostly 1.6 to 3 times too large."}, "notes": ["The gradients are for atoms at rest. Vzz is the tensor's principal value of largest size. A coupling is the size of eQVzz/h, for the isotope's tabulated quadrupole moment Q (Stone, IAEA, INDC(NDS)-0833, 2021).", "The gradients are those of the magnetic state, whose order, uneven filling of the orbitals or slight distortion can give a site a gradient or an asymmetry that the structure's symmetry forbids. Where it makes a site's atoms differ, the largest is given. An NQR line leaves out the hyperfine field of that order, which would split it."], "caution": "The crystal's structure or ground state is in some doubt; see the notes after the results.", "values": {"sites": {"Sr": {"Vzz_1e21_V_per_m2": -19.6, "asymmetry": 0.0, "Vzz_axis": "along ⟨100⟩ (towards a neighbouring N)", "isotope": "87Sr", "quadrupole_coupling_size_MHz": 144, "highest_NQR_line_MHz": 24.1}, "Ge": {"Vzz_1e21_V_per_m2": 0.0}, "N": {"Vzz_1e21_V_per_m2": 0.0}}}, "structure": {"cell": {"a": 5.128}, "sites": [["Sr", "3c", 0, 0.5, 0.5], ["Ge", "1a", 0, 0, 0], ["N", "1b", 0.5, 0.5, 0.5]], "relaxed_in": "r²SCAN+rVV10", "starting_structure": "a calculated one from the Alexandria database"}, "ground_state": {"method": "r²SCAN+rVV10", "program": "dft", "energy_above_hull_meV_per_atom": 48, "magnetic_order": "ferromagnetic"}, "notes_on_the_results": {"notes": ["Among the atoms of Sr, Vzz lies along 3 different directions.", "The remaining notes are on the crystal's structure and ground state.", "DFT often gives a metal weak moments that the real one lacks, so this one's may not be real."]}, "run_times": {"this_property": ["r²SCAN+rVV10 single point with electric field gradients (5 atoms, 3,456 k-points, spin-polarised): 19 s on 16 vCPUs (AMD EPYC).", "r²SCAN+rVV10 single point with electric field gradients (5 atoms, 1,372 k-points, spin-polarised): 32 s on 4 vCPUs (AMD EPYC).", "Together these used 7.2 vCPU-minutes."]}}